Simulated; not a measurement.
{"property": "hyperfine couplings of a paramagnetic defect, as ESR and ENDOR would see them", "host": "bixbyite Y₂O₃", "formula": "Y2O3", "defect": "Ge on a site of Y next to Si on a site of Y", "symbol": "Ge_Y–Si_Y", "charge": 1, "spin_S": "1/2", "lies_on": "site 1 of Y's 2 kinds (6 O at a mean 2.28 Å in the crystal) and site 2 of Y's 2 kinds (6 O at a mean 2.28 Å in the crystal)", "method": "Every coupling is calculated by DFT, and not measured, in the plane-wave PAW program VASP 6.6.1 (a patched build), with the tensors as in Szász, Hornos, Marsman and Gali (Phys. Rev. B 88, 075202). Each is under its method's name: the screened hybrid HSE06; DD-PBE0, an unscreened hybrid with a share of 1/ε∞ = 0.267 of exact exchange (with ε∞ from r²SCAN in our DFT code); the meta-GGA r²SCAN; or the GGA PBEsol. With less exact exchange a trapped carrier tends to spread further. The cell has 160 sites, on r²SCAN's lattice from our DFT code, with the Γ point alone, a cutoff of 400 eV and the PAW files Ge_d_GW, O, Si_GW and Y_sv. The starting structure and the spin came from an earlier search over sites, shapes and spins, in r²SCAN and HSE06 in our DFT code. HSE06 relaxed it at that spin, aiming at forces under 0.05 eV/Å. Each method was then made self-consistent at that one structure and spin, from HSE06's orbitals. The contact term includes VASP's perturbative term for the core's polarisation at O, which VASP finds with a GGA's potential in every method. It leaves out the frozen core's polarisation at Ge, Si and Y. The calculation is scalar-relativistic, with no spin–orbit coupling, and so has no g shift and no orbital term. It has no vibrations either. Nuclear spins, moments and abundances are from EasySpin's table, after Stone (IAEA INDC(NDS)-0658 and 0650).", "lab_check": "For nuclei other than transition-metal guests' own, the method passed its check against 73 measured couplings of 45 centres: HSE06's median error in a coupling's size was 7%, with 65 within 30%. DD-PBE0's was 7%, r²SCAN's 10% and PBEsol's 19%. HSE06's median error in 16 measured quadrupole couplings' sizes was 8%, and 58 of 71 centres had the point group of their source's model. Signs weren't checked, and many of the measured values were read from abstracts or from others' tables. Another 8 measured centres have no finished calculation.", "known_error": "In tests in HSE06 on a few centres, the largest coupling of the atom with the most spin changed by up to 7% in a cell twice as large (5 centres, in SiC, AlN, Si₃N₄ and HfO₂), by up to 3% with a higher cutoff and finer grids (9 centres), and by under 1% when relaxed further (10). In the first two of those tests, weaker couplings changed by up to 11% and 6%. All of those were at the Γ point. For five more centres in smaller cells of InGaZnO₄, In₂O₃ and ZnO, three of them at a mean-value point, the higher cutoff and finer grids changed none by over 4%. In narrower gaps the spin reaches further, and the errors are larger: for Se⁺ in Si, in PBEsol, 512 sites on a mesh changed the nearest Si's coupling by about 20%, and a weaker one by over a factor of two. Each PAW file was tested on a few small radicals or free ions, against all-electron X2C in PySCF in the same functional, with the coupling's operator by our own code. Each isotope below has VASP's error in a for the worst test with s-like spin, and for the worst with pure p or d spin, whose a comes from polarisation alone, where there was such a test. Those errors are percentages of the all-electron HSE06 value, and a positive one lies on the side away from zero. With p or d spin, much of r²SCAN's and PBEsol's difference from HSE06 in a is this error in the core's treatment, so b and the atoms' spins compare the functionals more fairly. The field gradients weren't tested in that way. Quadrupole couplings of B, Zn, Ga, Ge and In may be somewhat off. Searching 61 defects again, with three times the random moves, found a lower state at 7 of their 183 stable charges (4%).", "definitions": "Couplings are for H = S·A·I, with the state's whole spin S, and include the sign of the isotope's magnetic moment. The isotropic part a is the contact term. The axial part b is half of the dipolar principal value of largest size, so an axial tensor has a + 2b along its axis and a − b across it. At g = 2, 28.0 MHz splits a line by 1 mT. Vzz is the electric field gradient's principal value of largest size, and η is |Vxx − Vyy|/|Vzz|. In the methods other than HSE06, b and Vzz are from the principal values whose axes lie nearest to HSE06's. An atom's spin is the net spin, in electrons, of all the space that is nearer to it than to any other atom, so a vacancy's is shared among its neighbours. The parts by angular momentum are those within its PAW sphere, which misses much of a diffuse orbital and can take in some of a neighbour's. Places are in Å from the defect's middle. They and the axes are in the Cartesian frame of the primitive cell below. A small v is a vacancy.", "notes": ["In the search this charge was never the lowest, at any Fermi level in the gap, so it would be seen only out of equilibrium, as after light or irradiation."], "structure_in_HSE06": {"in_words": "One Si lies 0.43 Å from a 6-fold site of Y, with 4 O at 1.66 to 1.69 Å. One Ge lies 0.31 Å from a 6-fold site of Y, with 3 O at 1.82 to 1.89 Å. Those two atoms are 3.97 Å apart.", "atoms_as_element_x_y_z_spin": ["Si 1.48 0.13 -1.32 0.00", "Ge -1.48 -0.13 1.32 0.50", "O 0.78 1.29 -0.36 0.03", "O 0.56 -0.90 -2.29 0.00", "O 2.53 0.95 -2.35 0.00", "O 2.45 -0.82 -0.31 0.00", "O -0.62 -1.43 0.37 0.09", "O -2.67 -1.16 2.29 0.06", "O -2.48 0.88 0.07 0.11", "O -2.43 1.69 2.88 0.08", "O 0.20 -1.09 3.05 0.07", "O -0.43 1.86 -2.85 0.00"]}, "spin_on_all_atoms_by_element": {"HSE06": {"Ge": 0.5, "O": 0.47, "Si": 0.0, "Y": 0.03}, "DD-PBE0": {"Ge": 0.5, "O": 0.47, "Si": 0.0, "Y": 0.03}, "r²SCAN": {"Ge": 0.48, "O": 0.48, "Si": 0.0, "Y": 0.04}, "PBEsol": {"Ge": 0.44, "O": 0.5, "Si": 0.0, "Y": 0.06}}, "isotopes": {"⁷³Ge": {"I": "9/2", "γ/2π_MHz/T": -1.49, "Q_barn": -0.19, "natural_abundance_percent": 7.73, "tests_on_radicals": {"with s-like spin": {"all_electron_a_in_HSE06_MHz": -209, "VASP's_error_percent": {"HSE06": -3, "r²SCAN": -4, "PBEsol": 0}}, "with pure p spin": {"all_electron_a_in_HSE06_MHz": -60.2, "VASP's_error_percent": {"HSE06": -12, "r²SCAN": -18, "PBEsol": 1}}, "VASP's_error_in_b_in_HSE06_percent": -1}}, "²⁹Si": {"I": "1/2", "γ/2π_MHz/T": -8.465, "natural_abundance_percent": 4.6832, "tests_on_radicals": {"with s-like spin": {"all_electron_a_in_HSE06_MHz": -416, "VASP's_error_percent": {"HSE06": 1, "r²SCAN": -5, "PBEsol": 2}}, "with pure p spin": {"all_electron_a_in_HSE06_MHz": -145, "VASP's_error_percent": {"HSE06": 3, "r²SCAN": -15, "PBEsol": 8}}, "VASP's_error_in_b_in_HSE06_percent": -1}}, "¹⁷O": {"I": "5/2", "γ/2π_MHz/T": -5.774, "Q_barn": -0.0256, "natural_abundance_percent": 0.038, "tests_on_radicals": {"with s-like spin": {"all_electron_a_in_HSE06_MHz": -275, "VASP's_error_percent": {"HSE06": 3, "r²SCAN": 15, "PBEsol": 6}}, "with pure p spin": {"all_electron_a_in_HSE06_MHz": -58.8, "VASP's_error_percent": {"HSE06": 5, "r²SCAN": 69, "PBEsol": 19}}, "VASP's_error_in_b_in_HSE06_percent": 2}}, "⁸⁹Y": {"I": "1/2", "γ/2π_MHz/T": -2.095, "natural_abundance_percent": 100.0, "tests_on_radicals": {"with pure d spin": "none", "with s-like spin": {"all_electron_a_in_HSE06_MHz": -782, "VASP's_error_percent": {"HSE06": 3, "r²SCAN": 4, "PBEsol": 3}}, "VASP's_error_in_b_in_HSE06_percent": 8}}}, "about_the_shells": "No symmetry was imposed on the runs. The approximate point group has those of the crystal's operations that keep the nearby atoms within 0.07 Å (0.2 Å in a flexible network, if its bonds match), and the main spins and their couplings within 15%, in HSE06 or on a mesh if one was run. Spins and tensors are averaged over it, since the supercell and its k-point often have less symmetry than the defect. Where they split like nuclei by more than that, the group found is too low. A shell is the nuclei of one element that lie about as far from the defect's middle and whose principal values match within about 5% of the largest, by symmetry or by chance. Its values are their mean, and its place, neighbours and axis are those of one of them. Only the defect's own atoms, those with the most spin and the most strongly coupled are given, and none that lies nearly as close to the defect's image in the next cell. The values are for one frozen structure, whose spin can be gathered on fewer atoms than ESR finds. A real centre that hops or tunnels between like distortions shows their average, and one on another of the host's sites may differ.", "approximate_point_group": "C1", "shells": [{"nucleus": "⁷³Ge", "count": 1, "role": "the defect's own and the one with the most spin in HSE06", "place_Å": "-1.48 -0.13 1.32", "neighbours": "3 O at 1.82 to 1.89 Å", "spin_on_each_atom": {"HSE06": 0.499, "DD-PBE0": 0.5, "r²SCAN": 0.484, "PBEsol": 0.439}, "spin_in_its_sphere_in_HSE06": {"s": 0.218, "p": 0.142, "d": 0.005}, "isotropic_a_MHz": {"HSE06": -775, "DD-PBE0": -781, "r²SCAN": -753, "PBEsol": -713}, "axial_b_MHz": {"HSE06": -17.0, "DD-PBE0": -17.2, "r²SCAN": -16.3, "PBEsol": -13.7}, "principal_values_in_HSE06_MHz": [-809, -759, -758], "axis_of_b_in_HSE06": "0.60 0.65 0.47", "quadrupole_coupling_eQVzz/h_MHz": {"HSE06": 21.3, "DD-PBE0": 21.5, "r²SCAN": 20.8, "PBEsol": 17.1}, "η_in_HSE06": 0.9}, {"nucleus": "²⁹Si", "count": 1, "role": "the defect's own", "place_Å": "1.48 0.13 -1.32", "from_the_nearest_atom_with_the_most_spin_Å": 3.97, "neighbours": "4 O at 1.66 to 1.69 Å", "spin_on_each_atom": {"HSE06": 0.001, "DD-PBE0": 0.001, "r²SCAN": 0.001, "PBEsol": 0.001}, "isotropic_a_MHz": {"HSE06": -0.86, "DD-PBE0": -0.84, "r²SCAN": -0.94, "PBEsol": -1.44}, "axial_b_MHz": {"HSE06": 0.2, "DD-PBE0": 0.2, "r²SCAN": 0.21, "PBEsol": 0.21}, "principal_values_in_HSE06_MHz": [-1.18, -0.94, -0.45], "axis_of_b_in_HSE06": "0.73 -0.03 0.68"}, {"nucleus": "¹⁷O", "count": 1, "place_Å": "-2.48 0.88 0.07", "from_the_nearest_atom_with_the_most_spin_Å": 1.89, "neighbours": "1 Ge at 1.89 Å and 3 Y at 2.37 to 2.47 Å", "spin_on_each_atom": {"HSE06": 0.107, "DD-PBE0": 0.107, "r²SCAN": 0.106, "PBEsol": 0.107}, "spin_in_its_sphere_in_HSE06": {"s": 0.008, "p": 0.083}, "isotropic_a_MHz": {"HSE06": -63.9, "DD-PBE0": -64.6, "r²SCAN": -65.9, "PBEsol": -59.3}, "core's_part_of_a_in_HSE06_MHz": 13.2, "axial_b_MHz": {"HSE06": -16.9, "DD-PBE0": -17.1, "r²SCAN": -16.9, "PBEsol": -15.7}, "principal_values_in_HSE06_MHz": [-97.7, -47.0, -46.9], "axis_of_b_in_HSE06": "0.72 -0.18 0.67", "quadrupole_coupling_eQVzz/h_MHz": {"HSE06": -5.03, "DD-PBE0": -5.04, "r²SCAN": -4.93, "PBEsol": -4.72}, "η_in_HSE06": 0.33}, {"nucleus": "¹⁷O", "count": 1, "place_Å": "-0.62 -1.43 0.37", "from_the_nearest_atom_with_the_most_spin_Å": 1.82, "neighbours": "1 Ge at 1.82 Å and 2 Y at 2.24 to 2.30 Å", "spin_on_each_atom": {"HSE06": 0.092, "DD-PBE0": 0.092, "r²SCAN": 0.092, "PBEsol": 0.094}, "spin_in_its_sphere_in_HSE06": {"s": 0.006, "p": 0.074}, "isotropic_a_MHz": {"HSE06": -45.9, "DD-PBE0": -46.4, "r²SCAN": -47.9, "PBEsol": -42.0}, "core's_part_of_a_in_HSE06_MHz": 11.9, "axial_b_MHz": {"HSE06": -15.3, "DD-PBE0": -15.4, "r²SCAN": -15.3, "PBEsol": -14.4}, "principal_values_in_HSE06_MHz": [-76.6, -30.6, -30.5], "axis_of_b_in_HSE06": "-0.05 0.86 0.51", "quadrupole_coupling_eQVzz/h_MHz": {"HSE06": -5.55, "DD-PBE0": -5.56, "r²SCAN": -5.39, "PBEsol": -5.17}, "η_in_HSE06": 0.4}, {"nucleus": "¹⁷O", "count": 1, "place_Å": "-2.43 1.69 2.88", "from_the_nearest_atom_with_the_most_spin_Å": 2.59, "neighbours": "3 Y at 2.17 to 2.24 Å", "spin_on_each_atom": {"HSE06": 0.082, "DD-PBE0": 0.082, "r²SCAN": 0.085, "PBEsol": 0.087}, "spin_in_its_sphere_in_HSE06": {"s": 0.005, "p": 0.056}, "isotropic_a_MHz": {"HSE06": -44.7, "DD-PBE0": -45.2, "r²SCAN": -48.8, "PBEsol": -38.4}, "core's_part_of_a_in_HSE06_MHz": 8.63, "axial_b_MHz": {"HSE06": -11.0, "DD-PBE0": -11.0, "r²SCAN": -11.5, "PBEsol": -10.8}, "principal_values_in_HSE06_MHz": [-66.7, -33.8, -33.7], "axis_of_b_in_HSE06": "0.67 -0.54 -0.51", "quadrupole_coupling_eQVzz/h_MHz": {"HSE06": -2.05, "DD-PBE0": -2.06, "r²SCAN": -2.21, "PBEsol": -2.19}, "η_in_HSE06": 0.1}, {"nucleus": "¹⁷O", "count": 1, "place_Å": "0.20 -1.09 3.05", "from_the_nearest_atom_with_the_most_spin_Å": 2.59, "neighbours": "3 Y at 2.17 to 2.24 Å", "spin_on_each_atom": {"HSE06": 0.073, "DD-PBE0": 0.073, "r²SCAN": 0.075, "PBEsol": 0.077}, "spin_in_its_sphere_in_HSE06": {"s": 0.005, "p": 0.049}, "isotropic_a_MHz": {"HSE06": -39.7, "DD-PBE0": -40.1, "r²SCAN": -43.6, "PBEsol": -34.2}, "core's_part_of_a_in_HSE06_MHz": 7.54, "axial_b_MHz": {"HSE06": -9.63, "DD-PBE0": -9.68, "r²SCAN": -10.1, "PBEsol": -9.41}, "principal_values_in_HSE06_MHz": [-58.9, -30.1, -30.0], "axis_of_b_in_HSE06": "-0.49 0.69 -0.54", "quadrupole_coupling_eQVzz/h_MHz": {"HSE06": -1.82, "DD-PBE0": -1.84, "r²SCAN": -2.0, "PBEsol": -1.99}, "η_in_HSE06": 0.13}, {"nucleus": "¹⁷O", "count": 1, "place_Å": "-2.67 -1.16 2.29", "from_the_nearest_atom_with_the_most_spin_Å": 1.85, "neighbours": "1 Ge at 1.85 Å and 3 Y at 2.36 to 2.48 Å", "spin_on_each_atom": {"HSE06": 0.056, "DD-PBE0": 0.056, "r²SCAN": 0.055, "PBEsol": 0.059}, "spin_in_its_sphere_in_HSE06": {"s": 0.004, "p": 0.043}, "isotropic_a_MHz": {"HSE06": -29.3, "DD-PBE0": -29.6, "r²SCAN": -29.9, "PBEsol": -29.5}, "core's_part_of_a_in_HSE06_MHz": 6.96, "axial_b_MHz": {"HSE06": -9.27, "DD-PBE0": -9.35, "r²SCAN": -9.11, "PBEsol": -8.79}, "principal_values_in_HSE06_MHz": [-47.8, -20.2, -19.9], "axis_of_b_in_HSE06": "0.70 0.68 -0.21", "quadrupole_coupling_eQVzz/h_MHz": {"HSE06": -4.96, "DD-PBE0": -4.97, "r²SCAN": -4.87, "PBEsol": -4.61}, "η_in_HSE06": 0.14}, {"nucleus": "⁸⁹Y", "count": 1, "place_Å": "-4.24 0.04 -1.26", "from_the_nearest_atom_with_the_most_spin_Å": 3.79, "neighbours": "6 O at 2.25 to 2.37 Å", "spin_on_each_atom": {"HSE06": 0.006, "DD-PBE0": 0.006, "r²SCAN": 0.007, "PBEsol": 0.008}, "spin_in_its_sphere_in_HSE06": {"s": 0.001, "p": 0.004, "d": 0.004, "f": 0.001}, "isotropic_a_MHz": {"HSE06": -7.04, "DD-PBE0": -6.98, "r²SCAN": -7.97, "PBEsol": -8.79}, "axial_b_MHz": {"HSE06": -0.79, "DD-PBE0": -0.79, "r²SCAN": -0.88, "PBEsol": -0.9}, "principal_values_in_HSE06_MHz": [-8.62, -6.27, -6.22], "axis_of_b_in_HSE06": "0.72 0.57 0.39"}], "agreement_between_methods": {"about": "Each is against HSE06. The overlap is 1 − Σ|s − s′|/Σ(|s| + |s′|) over all atoms, and is 1 where their spins are the same. The counts and the mean are over the shells above that have a principal value of 5 MHz or more in HSE06, and the mean is of the changes' sizes, in the principal value whose axis lies nearest to that of HSE06's largest. DD-PBE0 has nearly HSE06's share of exact exchange in this host, so their agreement is little test.", "DD-PBE0": {"overlap_of_the_atoms'_spins": 1.0, "shells_with_the_same_sign_of_a": "7 of 7", "same_strongest_shell": true, "mean_change_in_the_largest_principal_value_percent": 1}, "r²SCAN": {"overlap_of_the_atoms'_spins": 0.98, "shells_with_the_same_sign_of_a": "7 of 7", "same_strongest_shell": true, "mean_change_in_the_largest_principal_value_percent": 5}, "PBEsol": {"overlap_of_the_atoms'_spins": 0.94, "shells_with_the_same_sign_of_a": "7 of 7", "same_strongest_shell": true, "mean_change_in_the_largest_principal_value_percent": 10}}, "host_crystal": {"space_group": "Ia-3", "primitive_cell_Å": ["5.3045 5.3045 5.3045", "5.3045 -5.3045 -5.3045", "-5.3045 5.3045 -5.3045"], "supercell_matrix": [[-1, 1, 0], [0, -1, 1], [1, 2, 1]], "nearest_image_Å": 15}, "run_times": ["a rough start in PBEsol or PBEsol+U, an HSE06 relaxation, and the couplings in HSE06 and then in the three other methods, in VASP (160 atoms): 6,539 s on 32 vCPUs (AMD EPYC)."]}